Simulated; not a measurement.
{"formula": "MgZn7Se8", "space_group": "F-43m", "property": "a dopant's or impurity's charge states, levels and formation energy", "of": {"defect": "Pt on Mg's site"}, "series": ["Guests on Mg's site in MgZn7Se8 (F-43m)", "Pt on Mg's site in different crystals"], "results": {"r²SCAN": {"method": {"name": "r²SCAN supercell at one k-point, searched from several starting structures in PBEsol, corrected for its size, and set against HSE06's band edges, with the energies of the states that are stable or nearly so from a larger supercell of 128 atoms", "program": "VASP 6.6.1 for the supercells and the alignment of the band edges, and our DFT code for the host's permittivities, gap in HSE06 and competing phases, with our own scripts for the search, the relaxations and the size correction", "known_error": "As it's run here, against 33 measured levels of 4d and 5d metals on a site (21 in Si or Ge), this method was 0.18 eV off on average, or 14% of the gap (35% at worst), and mostly too high, where guessing mid-gap is 26% off. Any that it didn't find in the gap (5) count as at its edge. That passed our mark. The tests of the method as it's run here weren't blind: the calculation, and our rules for which values count, were refined after results on those cases had been seen, though nothing was fitted to them. Formation energies were checked only for 8 interstitial 3d metals in Si, and were 0.43 eV (16%) from measured ones on average, and mostly too low.", "formation_energies": "They are VASP's, all raised by 0.01 eV, which is our DFT code's difference from it on single points at a charge of 0, each with its own elements. That is because VASP's PAW files here are lighter."}, "values": {"host_band_gap_in_HSE06_eV": 2.5, "stable_charges": [2, 1, 0, -1, -2], "transition_levels": [{"charges": "+2/+1", "above_valence_band_eV": 0.08, "below_conduction_band_eV": 2.42}, {"charges": "+1/0", "above_valence_band_eV": 0.84, "below_conduction_band_eV": 1.65}, {"charges": "0/-1", "above_valence_band_eV": 1.8, "below_conduction_band_eV": 0.7}, {"charges": "-1/-2", "above_valence_band_eV": 2.31, "below_conduction_band_eV": 0.19}], "formation_energy_with_fermi_level_at_valence_band_top_eV": {"+2": 1.03, "+1": 1.11, "0": 1.95, "-1": 3.75, "-2": 6.06}, "formation_energy_with_fermi_level_in_mid_gap_eV": 1.95, "growth_for_these_energies": {"favours_the_defect": "most", "chemical_potentials_from_elements_at_0_K_eV": {"Pt": -0.21, "Mg": -2.36}, "in_equilibrium_with": ["the phases into which the crystal would decompose, in its place", "solid Pt₅Se₄ from the Materials Project", "solid PtSe₂ from the Materials Project", "solid MgSe from the Materials Project"]}, "unpaired_electrons": {"+2": null, "+1": null, "0": 2, "-1": 1, "-2": 0}, "capture_of_a_carrier": {"charge_before": 1, "captures": "electron", "zero_phonon_line_eV": 1.65, "relaxation_energy_eV": 0.31, "mean_phonon_energy_meV": 18, "huang_rhys_factor": 17.1, "classical_barrier_to_nonradiative_capture_eV": 1.45, "emission_peak_if_radiative_eV": 1.34, "emission_width_at_300_K_eV": 0.3}}, "bader_charges": {"method": "Bader's partition of r²SCAN's density in our DFT code, on VASP's structures and spins, in units of e. They are usually much smaller than formal charges.", "by_the_cell's_charge": {"+2": {"guest": 0.17, "atom_that_it_replaces": 1.64, "nearest_neighbours": [{"element": "Se", "count": 4, "mean_charge": -0.51, "in_the_perfect_crystal": -1.04}]}, "+1": {"guest": 0.17, "atom_that_it_replaces": 1.64, "nearest_neighbours": [{"element": "Se", "count": 4, "mean_charge": -0.58, "in_the_perfect_crystal": -1.04}]}, "0": {"guest": 0.08, "atom_that_it_replaces": 1.64, "nearest_neighbours": [{"element": "Se", "count": 4, "mean_charge": -0.65, "in_the_perfect_crystal": -1.04}]}, "−1": {"guest": -0.1, "atom_that_it_replaces": 1.64, "nearest_neighbours": [{"element": "Se", "count": 4, "mean_charge": -0.69, "in_the_perfect_crystal": -1.04}]}, "−2": {"guest": -0.36, "atom_that_it_replaces": 1.64, "nearest_neighbours": [{"element": "Zn", "count": 2, "mean_charge": 0.8, "in_the_perfect_crystal": 0.84}, {"element": "Se", "count": 4, "mean_charge": -0.72, "in_the_perfect_crystal": -1.04}]}}}, "second_code": {"method": "Our DFT code repeated the stable states in r²SCAN as single points on VASP's structures and spins, with its own PAW files and its own energies of the elements. It then searched each for a lower electronic state, with the spin free and the atoms held. The structures, the band edges, any change in a larger supercell and any hydrogen-like estimate are taken from the first calculation, so those aren't checked.", "levels_above_valence_band": {"(+2/+1)": {"VASP_eV": 0.08, "dft_eV": 0.07, "difference_as_percent_of_the_gap": -0.3}, "(+1/0)": {"VASP_eV": 0.84, "dft_eV": 0.86, "difference_as_percent_of_the_gap": 0.7}, "(0/−1)": {"VASP_eV": 1.8, "dft_eV": 1.81, "difference_as_percent_of_the_gap": 0.2}, "(−1/−2)": {"VASP_eV": 2.31, "dft_eV": 2.31, "difference_as_percent_of_the_gap": 0.0}}, "formation_energy_from_the_elements_in_mid_gap": {"VASP_eV": 4.1, "dft_eV": 4.11, "difference_as_percent": 0.2}, "search_by_charge": {"+2": "It found no state more than 0.05 eV lower.", "+1": "It found no state more than 0.05 eV lower.", "0": "It found no state more than 0.05 eV lower.", "−1": "It found no state more than 0.05 eV lower.", "−2": "It found no state more than 0.05 eV lower."}}, "g0w0": {"method": "Our DFT code ran G₀W₀ from r²SCAN, without spin–orbit coupling, on the host's own cell, with a k-mesh of 2×2×2, and on the defect's closed shells, with the supercell's 64 sites and one k-point. A closed shell's quasiparticle gives the level with the atoms held, and our own code corrects that for the cell's size, taking its charge as a point. VASP's energy of the relaxation that follows is added where an electron leaves, and subtracted where one arrives. A level that takes several electrons at once is the mean of its steps. These levels weren't converged in the cell's size or checked against measurements, and a d or f level can depend strongly on the functional from which G₀W₀ starts.", "host's_gap_eV": 2.88, "levels": {"(−1/−2)": {"r²SCAN's_level_as_percent_of_HSE06's_gap": 92, "G₀W₀'s_level_above_its_valence_band_eV": 2.52, "as_percent_of_its_gap": 88, "steps": [{"from_charge": -2, "to_charge": -1, "G₀W₀'s_level_with_the_atoms_held_eV": 1.62, "r²SCAN's_relaxation_energy_eV": 0.8, "change_in_a_larger_supercell_eV": 0.1}]}}}}, "HSE06": {"method": {"name": "HSE06 supercell at one k-point, with the atoms relaxed from where r²SCAN left them after a search in PBEsol, and also from where the other hybrid did, and corrected for its size, with r²SCAN's changes of energy in a larger supercell of 128 atoms", "program": "Our DFT code, after the semilocal runs in VASP 6.6.1, with our own scripts for the search, the relaxations and the size correction", "known_error": "As it's run here, against 33 measured levels of 4d and 5d metals on a site (21 in Si or Ge), this method was 0.12 eV off on average, or 10% of the gap (32% at worst), and mostly too high, where guessing mid-gap is 26% off. Any that it didn't find in the gap (6) count as at its edge. That passed our mark. The tests of the method as it's run here weren't blind: the calculation, and our rules for which values count, were refined after results on those cases had been seen, though nothing was fitted to them."}, "values": {"host_band_gap_eV": 2.5, "stable_charges": [1, 0, -1, -2], "transition_levels": [{"charges": "+1/0", "above_valence_band_eV": 0.71, "below_conduction_band_eV": 1.78}, {"charges": "0/-1", "above_valence_band_eV": 1.73, "below_conduction_band_eV": 0.77}, {"charges": "-1/-2", "above_valence_band_eV": 2.49, "below_conduction_band_eV": 0.0}], "capture_of_a_carrier": {"charge_before": -1, "captures": "hole", "zero_phonon_line_eV": 1.73, "relaxation_energy_eV": 0.23, "mean_phonon_energy_meV": 22, "huang_rhys_factor": 10.7, "classical_barrier_to_nonradiative_capture_eV": 2.39, "emission_peak_if_radiative_eV": 1.49, "emission_width_at_300_K_eV": 0.27}}}, "DD-RSH-CAM": {"method": {"name": "DD-RSH-CAM supercell at one k-point, with the atoms relaxed from where r²SCAN left them after a search in PBEsol, and also from where the other hybrid did, and corrected for its size, with r²SCAN's changes of energy in a larger supercell of 128 atoms", "program": "Our DFT code, after the semilocal runs in VASP 6.6.1, with our own scripts for the search, the relaxations and the size correction", "known_error": "As it's run here, against 31 measured levels of 4d and 5d metals on a site (21 in Si or Ge), this method was 0.17 eV off on average, or 13% of the gap (32% at worst), and mostly too high, where guessing mid-gap is 25% off. Any that it didn't find in the gap (6) count as at its edge. That passed our mark. It gave no value for 2 more. The tests of the method as it's run here weren't blind: the calculation, and our rules for which values count, were refined after results on those cases had been seen, though nothing was fitted to them."}, "values": {"host_band_gap_eV": 3.2, "stable_charges": [1, 0, -1, -2], "transition_levels": [{"charges": "+1/0", "above_valence_band_eV": 0.94, "below_conduction_band_eV": 2.26}, {"charges": "0/-1", "above_valence_band_eV": 2.06, "below_conduction_band_eV": 1.14}, {"charges": "-1/-2", "above_valence_band_eV": 3.03, "below_conduction_band_eV": 0.17}], "capture_of_a_carrier": {"charge_before": -1, "captures": "hole", "zero_phonon_line_eV": 2.06, "relaxation_energy_eV": 0.26, "mean_phonon_energy_meV": 23, "huang_rhys_factor": 11.6, "classical_barrier_to_nonradiative_capture_eV": 3.05, "emission_peak_if_radiative_eV": 1.79, "emission_width_at_300_K_eV": 0.28}}}}, "agreement": "The functionals r²SCAN, HSE06 and DD-RSH-CAM agree that this defect can turn positive (a donor level) or negative (an acceptor level), but not on its charges: in r²SCAN it is stable at a charge of +2, +1, 0, −1 and −2; in HSE06 and DD-RSH-CAM at +1, 0, −1 and −2. A level counts here however deep it is, and needn't dope the crystal. Of the levels that can be compared, (0/−1) differs most: r²SCAN, HSE06 and DD-RSH-CAM put it 72%, 69% and 64% of the way up their gaps, and differ by 8% of the gap. These results aren't independent: the hybrids start from r²SCAN's structures and spins, or from each other's, and try no other charge, and r²SCAN takes HSE06's band edges.", "formation_energy_from_the_elements_in_mid_gap": {"about": "The guest comes from its element at 0 K, and any atom that it replaces returns to its own, so no compound limits their chemical potentials. The Fermi level is in the middle of HSE06's gap, and each method has its own lowest charge there. The elements have r²SCAN's structures and magnetic orders in each method, but for weak moments and moves worth under 0.05 eV, and any change that r²SCAN found in a larger supercell is added in each. Unless it's noted otherwise, the r²SCAN and rev-vdW-DF2 values are VASP's, shifted by our DFT code's difference from it on single points in r²SCAN. The HSE06 value comes from the same code and supercells as its levels, with no dispersion forces. The rev-vdW-DF2 value comes from single points in VASP on r²SCAN's structures and spins, at each charge within 0.5 eV of the lowest in r²SCAN. HSE06's and rev-vdW-DF2's formation energies haven't been checked against measurements. HSE06's value rests on elemental Pt, and a hybrid is poorly suited to a metal with partly filled d bands.", "r²SCAN": {"program": "VASP, shifted towards our DFT code", "charge": 0, "energy_eV": 4.11}, "HSE06": {"program": "our DFT code", "charge": 0, "energy_eV": 3.78, "by_charge_with_fermi_level_at_valence_band_top_eV": {"+1": 3.07, "0": 3.78, "−1": 5.51, "−2": 8.0}}, "rev-vdW-DF2": {"program": "VASP, shifted towards our DFT code", "charge": 0, "energy_eV": 4.03}, "agreement": {"on_the_sign": "they agree", "spread_eV": 0.33, "spread_as_percent_of_the_mean_size": 8}}, "explaining_quantities": {"about": "These are for the first supercell, and the charges that came out stable, except those whose energy is only an estimate. Each functional relaxes from the last one's structure, and stops once it's predicted to gain under 8 meV more (16 in r²SCAN, after its first step), so distances may be a few hundredths of an Å off its own minimum, or still the last one's. One k-point can split bonds that should be equal, by as much as 6% for a soft centre in a narrow gap, and so a splitting of that size doesn't show a real distortion. A guest's move off its site may be false too. Orbitals are Kohn–Sham ones at the supercell's one k-point, which misses the band edges, and count from that functional's own valence-band top with no correction for the cell's charge, so they aren't transition levels. The nearest atoms needn't all be bonded.", "host_band_edges_on_r²SCAN's_structure_with_the_mean_potentials_aligned": {"r²SCAN": {"valence_band_top_eV": 0.0, "conduction_band_bottom_eV": 1.95}, "HSE06": {"valence_band_top_eV": -0.34, "conduction_band_bottom_eV": 2.16}}, "host_static_permittivity_in_r²SCAN_principal_values": [9.2, 9.2, 9.2], "r²SCAN": {"moments_and_shares": "within VASP's atomic spheres", "nearest_atoms_of_the_replaced_atom_Å": {"Se": [2.52, 2.52, 2.52, 2.52]}, "by_charge": {"+2": {"is_settled": false, "nearest_atoms_Å": {"Se": [2.45, 2.47, 2.47, 2.49]}, "guest_off_its_site_Å": 0.05, "largest_move_of_a_host_atom_Å": 0.1, "the_cell's_moment_μB": 2, "moment_on_the_guest_μB": 0.79, "highest_filled_orbital": {"eV": 0.07, "percent_on_the_guest": 21}, "lowest_empty_orbital": {"eV": 0.21, "percent_on_the_guest": 29}}, "+1": {"is_settled": false, "nearest_atoms_Å": {"Se": [2.47, 2.48, 2.48, 2.48]}, "guest_off_its_site_Å": 0.03, "largest_move_of_a_host_atom_Å": 0.08, "the_cell's_moment_μB": 3, "moment_on_the_guest_μB": 1.15, "highest_filled_orbital": {"eV": 0.13, "percent_on_the_guest": 23}, "lowest_empty_orbital": {"eV": 0.71, "percent_on_the_guest": 55}}, "0": {"nearest_atoms_Å": {"Se": [2.47, 2.49, 2.51, 2.51]}, "guest_off_its_site_Å": 0.22, "largest_move_of_a_host_atom_Å": 0.16, "the_cell's_moment_μB": 2, "moment_on_the_guest_μB": 0.93, "highest_filled_orbital": {"eV": 0.53, "percent_on_the_guest": 54}, "lowest_empty_orbital": {"eV": 1.27, "percent_on_the_guest": 58}}, "-1": {"nearest_atoms_Å": {"Se": [2.48, 2.5, 2.5, 2.5]}, "guest_off_its_site_Å": 0.15, "largest_move_of_a_host_atom_Å": 0.14, "the_cell's_moment_μB": 1, "moment_on_the_guest_μB": 0.55, "highest_filled_orbital": {"eV": 1.43, "percent_on_the_guest": 63}, "lowest_empty_orbital": {"eV": 1.82, "percent_on_the_guest": 66}}, "-2": {"nearest_atoms_Å": {"Se": [2.46, 2.47, 2.79, 2.81], "Zn": [2.54, 2.54]}, "guest_off_its_site_Å": 0.78, "largest_move_of_a_host_atom_Å": 1.04, "the_cell's_moment_μB": 0, "highest_filled_orbital": {"eV": 0.87, "percent_on_the_guest": 45}, "lowest_empty_orbital": {"eV": 2.78, "percent_on_the_guest": 3}}}}, "HSE06": {"moments_and_shares": "Hirshfeld's and Voronoi's, in our DFT code", "nearest_atoms_of_the_replaced_atom_Å": {"Se": [2.52, 2.52, 2.52, 2.52]}, "by_charge": {"+1": {"nearest_atoms_Å": {"Se": [2.45, 2.45, 2.45, 2.45]}, "guest_off_its_site_Å": 0.02, "largest_move_of_a_host_atom_Å": 0.1, "the_cell's_moment_μB": 3, "moment_on_the_guest_μB": 1.28, "highest_filled_orbital": {"eV": 0.07, "percent_on_the_guest": 14}, "lowest_empty_orbital": {"eV": 1.27, "percent_on_the_guest": 42}}, "0": {"nearest_atoms_Å": {"Se": [2.47, 2.47, 2.49, 2.49]}, "guest_off_its_site_Å": 0.21, "largest_move_of_a_host_atom_Å": 0.16, "the_cell's_moment_μB": 2, "moment_on_the_guest_μB": 1.04, "highest_filled_orbital": {"eV": 0.42, "percent_on_the_guest": 36}, "lowest_empty_orbital": {"eV": 1.93, "percent_on_the_guest": 48}}, "-1": {"nearest_atoms_Å": {"Se": [2.49, 2.49, 2.5, 2.51]}, "guest_off_its_site_Å": 0.14, "largest_move_of_a_host_atom_Å": 0.15, "the_cell's_moment_μB": 1, "moment_on_the_guest_μB": 0.63, "highest_filled_orbital": {"eV": 1.32, "percent_on_the_guest": 46}, "lowest_empty_orbital": {"eV": 2.67, "percent_on_the_guest": 56}}, "-2": {"nearest_atoms_Å": {"Se": [2.44, 2.45, 2.76, 2.78], "Zn": [2.55, 2.56]}, "guest_off_its_site_Å": 0.79, "largest_move_of_a_host_atom_Å": 1.01, "the_cell's_moment_μB": 0, "highest_filled_orbital": {"eV": 0.94, "percent_on_the_guest": 31}, "lowest_empty_orbital": {"eV": 3.35, "percent_on_the_guest": 2}}}}, "DD-RSH-CAM": {"moments_and_shares": "Hirshfeld's and Voronoi's, in our DFT code", "nearest_atoms_of_the_replaced_atom_Å": {"Se": [2.51, 2.51, 2.51, 2.51]}, "by_charge": {"+1": {"nearest_atoms_Å": {"Se": [2.46, 2.46, 2.46, 2.46]}, "guest_off_its_site_Å": 0.02, "largest_move_of_a_host_atom_Å": 0.08, "the_cell's_moment_μB": 3, "moment_on_the_guest_μB": 1.34, "highest_filled_orbital": {"eV": 0.0, "percent_on_the_guest": 10}, "lowest_empty_orbital": {"eV": 1.84, "percent_on_the_guest": 43}}, "0": {"nearest_atoms_Å": {"Se": [2.48, 2.5, 2.5, 2.5]}, "guest_off_its_site_Å": 0.22, "largest_move_of_a_host_atom_Å": 0.19, "the_cell's_moment_μB": 2, "moment_on_the_guest_μB": 1.13, "highest_filled_orbital": {"eV": 0.35, "percent_on_the_guest": 31}, "lowest_empty_orbital": {"eV": 2.59, "percent_on_the_guest": 50}}, "-1": {"nearest_atoms_Å": {"Se": [2.51, 2.51, 2.52, 2.53]}, "guest_off_its_site_Å": 0.13, "largest_move_of_a_host_atom_Å": 0.12, "the_cell's_moment_μB": 1, "moment_on_the_guest_μB": 0.69, "highest_filled_orbital": {"eV": 1.31, "percent_on_the_guest": 44}, "lowest_empty_orbital": {"eV": 3.51, "percent_on_the_guest": 58}}, "-2": {"nearest_atoms_Å": {"Se": [2.38, 2.43, 2.93, 2.95], "Zn": [2.64, 2.67]}, "guest_off_its_site_Å": 1.05, "largest_move_of_a_host_atom_Å": 0.68, "the_cell's_moment_μB": 0, "highest_filled_orbital": {"eV": 1.24, "percent_on_the_guest": 34}, "lowest_empty_orbital": {"eV": 4.11, "percent_on_the_guest": 1}}}}}, "structure": {"host": {"relaxed_in": "r²SCAN", "relaxed_by": "our DFT code", "cell": {"a": 11.404}, "sites": [["Mg", "4a", 0, 0, 0], ["Zn", "4b", 0.5, 0.5, 0.5], ["Zn", "24g", 0.0001, 0.25, 0.25], ["Se", "16e", 0.128, 0.128, 0.128], ["Se", "16e", 0.6251, 0.6251, 0.6251]], "starting_structure": "an ordered model of a disordered alloy, made by putting other elements into a structure from the Materials Project or the Crystallography Open Database and relaxing it with the learned potential PET-OMat"}, "defect_in_r²SCAN": {"supercell_vectors_Å": [[0.0, 11.404, 0.0], [-11.404, 0.0, 0.0], [0.0, 0.0, 11.404]], "the_16_nearest_atoms_from_the_guest_by_charge_Å": {"+2, not settled": [["Se", 1.41, 1.41, 1.42], ["Se", -1.47, 1.45, -1.35], ["Se", 1.45, -1.47, -1.35], ["Se", -1.44, -1.44, 1.44], ["Zn", 0.02, 2.85, -2.81], ["Zn", 2.86, 0.02, -2.81], ["Zn", -2.9, -0.07, -2.8], ["Zn", -0.07, -2.9, -2.8], ["Zn", 2.83, -0.08, 2.89], ["Zn", -0.08, 2.83, 2.89], ["Zn", 2.87, 2.86, -0.02], ["Zn", 0.02, -2.89, 2.89], ["Zn", -2.89, 0.02, 2.89], ["Zn", -2.93, 2.87, 0.11], ["Zn", 2.87, -2.93, 0.11], ["Zn", -2.91, -2.91, -0.01]], "+1, not settled": [["Se", -1.43, -1.43, 1.43], ["Se", 1.41, 1.41, 1.46], ["Se", 1.41, -1.46, -1.42], ["Se", -1.46, 1.41, -1.42], ["Zn", 2.84, 2.83, -0.01], ["Zn", 2.83, 0.01, -2.84], ["Zn", 0.01, 2.83, -2.84], ["Zn", 2.84, -0.06, 2.88], ["Zn", -2.89, 2.83, 0.05], ["Zn", 2.83, -2.89, 0.05], ["Zn", -0.06, 2.84, 2.88], ["Zn", -0.06, -2.89, -2.84], ["Zn", -2.89, -0.06, -2.84], ["Zn", 0.01, -2.87, 2.86], ["Zn", -2.87, 0.01, 2.87], ["Zn", -2.87, -2.87, -0.02]], "0": [["Se", -1.47, -1.47, 1.33], ["Se", 1.55, 1.55, 1.17], ["Se", 1.5, -1.26, -1.57], ["Se", -1.26, 1.5, -1.57], ["Zn", -2.8, 0.06, 2.7], ["Zn", 0.07, -2.8, 2.7], ["Zn", 0.1, 2.9, 2.63], ["Zn", 2.91, 0.09, 2.63], ["Zn", -2.72, 2.9, -0.17], ["Zn", 2.9, -2.72, -0.17], ["Zn", -2.81, -2.82, -0.18], ["Zn", 0.08, -2.72, -2.98], ["Zn", -2.72, 0.08, -2.98], ["Zn", 2.92, 0.11, -3.0], ["Zn", 0.11, 2.92, -3.0], ["Zn", 2.97, 2.97, -0.21]], "-1": [["Se", -1.49, -1.48, 1.32], ["Se", 1.49, 1.51, 1.32], ["Se", -1.35, 1.38, -1.6], ["Se", 1.37, -1.34, -1.61], ["Zn", -0.03, -2.82, 2.69], ["Zn", -2.83, -0.02, 2.7], ["Zn", 2.78, -2.75, -0.19], ["Zn", 2.85, 0.06, 2.69], ["Zn", -2.76, 2.78, -0.18], ["Zn", 0.05, 2.86, 2.69], ["Zn", -2.84, -2.84, -0.12], ["Zn", 2.86, 2.86, -0.12], ["Zn", -2.8, 0.02, -2.98], ["Zn", 0.01, -2.79, -2.99], ["Zn", 2.82, 0.01, -2.98], ["Zn", 0.01, 2.83, -2.98]], "-2": [["Se", 1.66, 0.73, 1.66], ["Se", -1.63, 0.79, -1.67], ["Zn", -1.94, 1.51, 0.61], ["Zn", 0.65, 1.5, -1.95], ["Se", -1.16, -2.03, 1.52], ["Se", 1.54, -2.04, -1.18], ["Zn", 3.11, 2.12, 0.28], ["Zn", 0.29, 2.11, 3.12], ["Zn", -2.81, -0.92, -2.82], ["Zn", -2.6, -0.82, 3.05], ["Se", -1.16, 3.55, 1.71], ["Se", 1.7, 3.56, -1.16], ["Zn", 3.07, -0.84, -2.61], ["Zn", 3.02, -0.76, 3.01], ["Zn", -2.55, -3.54, 0.24], ["Zn", 0.24, -3.55, -2.56]]}}}, "notes": {"on all the methods": ["Charges from +4 to −2 were calculated, in a supercell of 64 atoms whose images lie 11.4 Å apart. There, at one mean-value k-point, away from Γ, VASP relaxed 74 defect structures with PBEsol, and then, with r²SCAN, the best at each charge that the defect held. A relaxation stops, often at its first step in the second functional, once it is predicted to gain under 4 meV more in the first or 8 meV in the second (16 after its first step), and that gain is counted. One that runs out of steps may have up to 50 meV left. The size correction (after Kumagai and Oba) uses a static permittivity of 9.2. Of the structures in PBEsol, 40 began from random distortions, at charges of +3, +2, +1, 0, −1 and −2. Where PBEsol left other forms near the best there, the lowest few were relaxed in r²SCAN too. Last, two in PBEsol began from the best structure of a nearby charge. That stage, with its finds carried to nearby charges, lowered the first supercell's own state by 0.41 eV at −2. Since the first supercell's size can decide between close structures, six more of them, at charges of 0, −1 and −2, were relaxed in r²SCAN in a larger one too. So was one that came of relaxing a winner's structure at a nearby charge in the first supercell, at a charge of −1. For the charge −2 such a structure lies 0.11 eV (4% of HSE06's gap) below the earlier choice there, and 0.05 eV above it in the first supercell. It takes that one's place in both cells. A structure that was replaced didn't go on to the hybrids, in which it could be the lower.", "Only the nearest neighbours are listed, so longer bonds may be left out.", "Every value leaves out spin–orbit coupling, which in r²SCAN narrows the host's gap by 0.12 eV (6%). It is strong in the 5d shell of Pt, so any level or spin that involves that shell is less sure.", "The host was relaxed with its symmetry kept. On a coarser k-mesh that both codes took, VASP's gap with the supercell's PAW files differs from our DFT code's in HSE06 by −0.019 eV (−0.7%), and in DD-RSH-CAM by −0.023 eV (−0.7%).", "DD-RSH-CAM's share of exact exchange comes from the electronic permittivity in r²SCAN, and wasn't made self-consistent. Fitted to the screening in the random-phase approximation on r²SCAN's bands, its inverse range is 1.22 Å⁻¹.", "The search can still miss a lower structure. In 91 settled defects of a random sample, twelve further random starting structures at each charge that they held lowered the least energy at some Fermi level by over 0.1 eV in 11, in r²SCAN's first supercell. The median of those falls was 0.4 eV (17% of the gap), and the largest 1.9 eV. Counting unstable charges too, 27 of 424 states fell by over 0.1 eV. This record's values include no such further random structures.", "At a charge of −2, the stage with random starts replaced the search's earlier state, for a gain of under 0.5 eV. That earlier state may not have gone on to any larger supercell or hybrid, where it could be the lower. ", "To scale any error here, 0.1 eV is 4% of this crystal's gap in HSE06. The tests and other runs of ours that the methods' notes cite mostly used earlier builds of the programs."], "on r²SCAN": ["Aligned by the mean electrostatic potential, HSE06's valence-band top lies 0.34 eV below r²SCAN's, and its conduction-band bottom 0.20 eV above r²SCAN's, whose gap is 1.95 eV with the supercell's settings. Unless it is said below, a deep level stays put while those edges move, so its depth changes by that edge's shift.", "With r²SCAN, VASP also relaxed the states that are stable or nearly so in a larger supercell, of 128 atoms whose images lie 16.1 Å apart, and corrected them likewise. That changed their energies by +0.28 eV at +3, +0.11 eV at +2, +0.04 eV at +1, +0.07 eV at 0, +0.03 eV at −1 and +0.13 eV at −2. The results include those changes, while the structures and the relaxation that follows a capture are the first cell's. Any other charge takes the change of the nearest one that was repeated, or of that one's earlier structure where the larger cell chose another. Counting from the valence-band top, and with the structures that the larger cell chose, the first cell alone gave (+2/+1) at 0.15 eV; (+1/0) at 0.81 eV; (0/−1) at 1.85 eV; (−1/−2) at 2.21 eV.", "At a charge of +2, with two unpaired electrons and 52% of the atoms' spin on one Pt, it has 4 Se at 2.45 to 2.49 Å, where Mg had 4 Se at 2.53 Å. At a charge of +1, with three unpaired electrons and 50% of the atoms' spin on one Pt, it has 4 Se at 2.48 Å, where Mg had 4 Se at 2.53 Å. At a charge of 0, with two unpaired electrons and 60% of the atoms' spin on one Pt, it has 4 Se at 2.47 to 2.51 Å, where Mg had 4 Se at 2.53 Å. At a charge of −1, with one unpaired electron and 70% of the atoms' spin on one Pt, it has 4 Se at 2.50 Å, where Mg had 4 Se at 2.53 Å. At a charge of −2, it has 4 Se at 2.46 to 2.81 Å and 2 Zn at 2.54 Å, where Mg had 4 Se at 2.53 Å, and lies 0.8 Å off the site, and 2 Zn atoms have moved 1.0 Å towards the defect's site.", "These energies put the crystal 8 meV per atom above its competing phases of other formulas, which is within the functional's error, so it is taken as level with them, which narrows the chemical potentials' range or fixes them.", "At a charge of +1 the defect can capture an electron from the conduction-band bottom, which frees 1.65 eV. The atoms then move, by 5.1 amu^½ Å in mass-weighted distance, and give 0.31 eV to phonons, so the emission peaks at 1.34 eV. Of that relaxation, 0.08 eV is the correction for the cell's size, mostly for the ions' polarisation beyond it. The motion and its forces are only those within the cell. By the forces that set off that motion, the phonons' mean energy is 18 meV, and so the Huang–Rhys factor is 17. That makes the band 0.18 eV wide at half its height in the cold, and 0.30 eV at 300 K. The two states' parabolas cross 1.5 eV up, which is the classical barrier to capture without light. Any error in HSE06's gap passes into these energies. Stiff modes rule the phonons' mean energy, so the Huang–Rhys factor is a lower bound. This isn't the light of a transition within Pt's own d or f shells, which wasn't calculated. In our tests of an earlier version of this method in GaN, emission peaks were 0.15 to 0.9 eV too low, or 4 to 26% of its gap.", "Where Pt has a partly filled d or f shell, its levels are less sure, since r²SCAN misplaces such a shell. The spin isn't settled, since in the first supercell, with no unpaired electrons the charge of +2 lies only about 0.06 eV higher than with two; and with one unpaired electron the charge of +1 lies only about 0.11 eV higher than with three. That near the valence-band top, and at so high a charge, (+2/+1) may not lie in the gap at all, given the error of the correction for the cell's size. That near the conduction-band bottom, and at so high a charge, (−1/−2) may not lie in the gap at all, given the error of the correction for the cell's size.", "These numbers aren't settled, and are only for information. With the Fermi level at the valence-band top, the formation energy came out at 2.67 eV at a charge of +4 and 1.31 eV at +3.", "The level (+2/+1) lies inside r²SCAN's own valence band, and would leave the gap if it moved with that edge to HSE06's. The level (−1/−2) lies inside r²SCAN's own conduction band, and would leave the gap if it moved with that edge to HSE06's. HSE06 often makes so wide a gap too narrow, by a few tenths of an eV or, in the widest, by over 2 eV, so levels may lie further from one edge or both than is given, and one just inside the true gap may be missed. The edges' error also passes into the formation energies of charged states, and of those with a shallow or localised carrier.", "The chemical potentials rest on energies at 0 K in r²SCAN, by our DFT code, of the elements, the host and any competing phases, each relaxed within its symmetry and searched for lower magnetic states in small cells. Those phases were picked from lists of known and predicted crystals by earlier calculations and learned potentials' estimates, so one may have been missed. Unmeasured cells that seem to be only the host with a little of the guest weren't counted."], "on HSE06": ["Our DFT code then relaxed the perfect cell and ten of the defect's structures in HSE06, on the same lattice. The perfect cell's atoms hardly moved. The valence-band top and the gap of 2.50 eV are HSE06's by our DFT code for the crystal's own cell, whose atoms were relaxed likewise, but on a k-mesh and with its symmetry kept. That hardly changed the gap.", "At each structure's end our DFT code searched for a lower electronic state, with the net spin free. The atoms were held in that search, so it can miss a state that is lower only once they have moved. For the states that count it found none more than 0.03 eV lower.", "At a charge of −2 the defect was also relaxed from the structure and spin that it has in DD-RSH-CAM, which gave no clearly lower state that it holds tightly.", "With r²SCAN, VASP also relaxed the states that are stable or nearly so in a larger supercell, of 128 atoms whose images lie 16.1 Å apart, and corrected them likewise. That changed their energies by +0.28 eV at +3, +0.11 eV at +2, +0.04 eV at +1, +0.07 eV at 0, +0.03 eV at −1 and +0.13 eV at −2. HSE06 wasn't run in that cell, and its energies at those charges are given the same changes. Any other charge takes the change of the nearest one that was repeated, or of that one's earlier structure where the larger cell chose another.", "As the Fermi level rises through the gap, the defect's charge goes from +1 to 0, then −1, then −2. (+1/0) lies 0.71 eV above the valence-band top and 1.78 eV below the conduction-band bottom. (0/−1) lies 1.73 eV above the valence-band top and 0.77 eV below the conduction-band bottom. (−1/−2) lies 2.49 eV above the valence-band top and 0.00 eV below the conduction-band bottom.", "Counting from the valence-band top, the study from r²SCAN's energies, in the same gap, has (+2/+1) at 0.08 eV; (+1/0) at 0.84 eV; (0/−1) at 1.80 eV; (−1/−2) at 2.31 eV.", "At a charge of +1, with three unpaired electrons and 43% of the atoms' spin on one Pt, it has 4 Se at 2.45 Å, where Mg had 4 Se at 2.53 Å. At a charge of 0, with two unpaired electrons and 52% of the atoms' spin on one Pt, it has 4 Se at 2.48 Å, where Mg had 4 Se at 2.53 Å. At a charge of −1, with one unpaired electron and 63% of the atoms' spin on one Pt, it has 4 Se at 2.50 Å, where Mg had 4 Se at 2.53 Å. At a charge of −2, it has 4 Se at 2.44 to 2.78 Å and 2 Zn at 2.56 Å, where Mg had 4 Se at 2.53 Å, and lies 0.8 Å off the site, and 2 Zn atoms have moved 1.0 Å towards the defect's site.", "The defect's own relaxation in HSE06 gained 0.08 eV at +4, 0.07 eV at +3, 0.05 eV at +2, 0.01 eV at +1, 0.01 eV at 0, 0.01 eV at −1 and 0.01 eV at −2.", "At a charge of −1 the defect can capture a hole from the valence-band top, which frees 1.73 eV. The atoms then move, by 3.1 amu^½ Å in mass-weighted distance, and give 0.23 eV to phonons, so the emission peaks at 1.49 eV. Of that relaxation, 0.09 eV is the correction for the cell's size, mostly for the ions' polarisation beyond it. The motion and its forces are only those within the cell. By the forces that set off that motion, the phonons' mean energy is 22 meV, and so the Huang–Rhys factor is 11. That makes the band 0.17 eV wide at half its height in the cold, and 0.27 eV at 300 K. The two states' parabolas cross 2.4 eV up, which is the classical barrier to capture without light. Any error in HSE06's gap passes into these energies. Stiff modes rule the phonons' mean energy, so the Huang–Rhys factor is a lower bound. This isn't the light of a transition within Pt's own d or f shells, which wasn't calculated. This hybrid's light, as it's calculated here, wasn't checked against measurement.", "Where Pt has a partly filled d or f shell, its levels are less sure, since its starting structures and spins come from semilocal functionals, and a hybrid too can misplace such a shell. That near the conduction-band bottom, and at so high a charge, (−1/−2) may not lie in the gap at all, given the error of the correction for the cell's size.", "HSE06 often makes so wide a gap too narrow, by a few tenths of an eV or, in the widest, by over 2 eV, so levels may lie further from one edge or both than is given, and one just inside the true gap may be missed."], "on DD-RSH-CAM": ["Our DFT code then relaxed the perfect cell and ten of the defect's structures in DD-RSH-CAM, on the same lattice. The perfect cell's atoms moved by up to 0.01 Å, which gained 0.02 eV, and the defect's structures were given the same moves beforehand. The valence-band top and the gap of 3.20 eV are DD-RSH-CAM's by our DFT code for the crystal's own cell, whose atoms were relaxed likewise, but on a k-mesh and with its symmetry kept. That hardly changed the gap. DD-RSH-CAM's share of exact exchange falls from 100% at short range to 16% at long range, which is the inverse of the crystal's electronic permittivity, and is half way between at 0.4 Å.", "At each structure's end our DFT code searched for a lower electronic state, with the net spin free. The atoms were held in that search, so it can miss a state that is lower only once they have moved. For the states that count it found none more than 0.03 eV lower.", "At a charge of −2 the defect was also relaxed from the structure and spin that it has in HSE06, which gave no clearly lower state that it holds tightly.", "With r²SCAN, VASP also relaxed the states that are stable or nearly so in a larger supercell, of 128 atoms whose images lie 16.1 Å apart, and corrected them likewise. That changed their energies by +0.28 eV at +3, +0.11 eV at +2, +0.04 eV at +1, +0.07 eV at 0, +0.03 eV at −1 and +0.13 eV at −2. DD-RSH-CAM wasn't run in that cell, and its energies at those charges are given the same changes. Any other charge takes the change of the nearest one that was repeated, or of that one's earlier structure where the larger cell chose another.", "As the Fermi level rises through the gap, the defect's charge goes from +1 to 0, then −1, then −2. (+1/0) lies 0.94 eV above the valence-band top and 2.26 eV below the conduction-band bottom. (0/−1) lies 2.06 eV above the valence-band top and 1.14 eV below the conduction-band bottom. (−1/−2) lies 3.03 eV above the valence-band top and 0.17 eV below the conduction-band bottom.", "Counting from the valence-band top, the study from r²SCAN's energies, in HSE06's gap of 2.5 eV, has (+2/+1) at 0.08 eV; (+1/0) at 0.84 eV; (0/−1) at 1.80 eV; (−1/−2) at 2.31 eV. That puts (+2/+1) 2.42 eV, (+1/0) 1.65 eV, (0/−1) 0.70 eV and (−1/−2) 0.19 eV below HSE06's conduction-band bottom.", "At a charge of +1, with three unpaired electrons and 45% of the atoms' spin on one Pt, it has 4 Se at 2.46 Å, where Mg had 4 Se at 2.52 Å. At a charge of 0, with two unpaired electrons and 57% of the atoms' spin on one Pt, it has 4 Se at 2.49 Å, where Mg had 4 Se at 2.52 Å. At a charge of −1, with one unpaired electron and 69% of the atoms' spin on one Pt, it has 4 Se at 2.51 to 2.53 Å, where Mg had 4 Se at 2.52 Å. At a charge of −2, it has 2 Se at 2.38 to 2.43 Å and 2 Zn at 2.64 to 2.67 Å, where Mg had 4 Se at 2.52 Å (of which 2 Se are now 2.94 Å away), and lies 1.1 Å off the site.", "The defect's own relaxation in DD-RSH-CAM gained 0.09 eV at +4, 0.08 eV at +3, 0.05 eV at +2, 0.00 eV at +1, 0.01 eV at 0, 0.01 eV at −1 and 0.09 eV at −2.", "At a charge of −1 the defect can capture a hole from the valence-band top, which frees 2.06 eV. The atoms then move, by 3.3 amu^½ Å in mass-weighted distance, and give 0.26 eV to phonons, so the emission peaks at 1.79 eV. Of that relaxation, 0.09 eV is the correction for the cell's size, mostly for the ions' polarisation beyond it. The motion and its forces are only those within the cell. By the forces that set off that motion, the phonons' mean energy is 23 meV, and so the Huang–Rhys factor is 12. That makes the band 0.18 eV wide at half its height in the cold, and 0.28 eV at 300 K. The two states' parabolas cross 3.1 eV up, which is the classical barrier to capture without light. Any error in DD-RSH-CAM's gap passes into these energies. Stiff modes rule the phonons' mean energy, so the Huang–Rhys factor is a lower bound. This isn't the light of a transition within Pt's own d or f shells, which wasn't calculated. This hybrid's light, as it's calculated here, wasn't checked against measurement.", "Where Pt has a partly filled d or f shell, its levels are less sure, since its starting structures and spins come from semilocal functionals, and a hybrid too can misplace such a shell. That near the conduction-band bottom, and at so high a charge, (−1/−2) may not lie in the gap at all, given the error of the correction for the cell's size."]}, "run_times": ["HSE06 single point, with a search for lower states, in our DFT code, 2 runs (64 atoms): 278 to 566 s each on 8 vCPUs (AMD EPYC).", "HSE06 relaxation, with a search for lower states, in our DFT code, 11 runs (64 atoms): 144 to 2,963 s each on 8 vCPUs (AMD EPYC, Intel Xeon).", "HSE06 band edges of the host in our DFT code, 2 runs (16 atoms): 53 to 92 s each on 16 vCPUs (Intel Xeon).", "HSE06 relaxation of the host's own cell in our DFT code (16 atoms): 105 s on 8 vCPUs (Intel Xeon).", "DD-RSH-CAM single point, with a search for lower states, in our DFT code, 2 runs (64 atoms): 599 to 1,064 s each on 8 vCPUs (AMD EPYC, Intel Xeon).", "DD-RSH-CAM relaxation, with a search for lower states, in our DFT code, 11 runs (64 atoms): 734 to 5,572 s each on 8 vCPUs (AMD EPYC, Intel Xeon).", "DD-RSH-CAM band edges of the host in our DFT code, 2 runs (16 atoms): 64 to 142 s each on 16 vCPUs (AMD EPYC, Intel Xeon).", "DD-RSH-CAM relaxation of the host's own cell in our DFT code (16 atoms): 224 s on 8 vCPUs (Intel Xeon).", "HSE06 single point of a reference in our DFT code, 2 runs (1 to 2 atoms): 9 to 37 s each on 8 vCPUs (AMD EPYC, Intel Xeon).", "r²SCAN single point, with a search for lower states, in our DFT code, 6 runs (64 atoms): 78 to 757 s each on 8 vCPUs (AMD EPYC, Intel Xeon).", "r²SCAN single point of a reference in our DFT code, 2 runs (1 to 2 atoms): 3 to 4 s each on 8 vCPUs (AMD EPYC).", "G₀W₀ of the host in our DFT code (16 atoms): 31 s on 16 vCPUs (AMD EPYC).", "G₀W₀ of a doped supercell in our DFT code (64 atoms): 100 s on 16 vCPUs (AMD EPYC)."]}